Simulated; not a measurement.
{"formula": "Ba5AuO", "space_group": "C2/c", "property": "band gap", "method": {"name": "HSE06, without phonons or spin–orbit coupling", "program": "dft", "known_error": "In our tests HSE06 closed several narrow gaps, of up to 0.3 eV, and an optical one of 0.75 eV. A zero can also be false where the real crystal has a lower symmetry."}, "notes": ["The calculation keeps the crystal's symmetry, so it could miss a gap that needs orbitals or charges to order, or atoms to pair."], "caution": "Some of these results are doubtful; see the notes after them.", "values": {"band_gap_eV": 0.0}, "structure": {"cell": {"a": 12.233, "b": 11.428, "c": 12.099, "beta": 119.88}, "sites": [["Ba", "4e", 0, 0.6651, 0.25], ["Ba", "8f", 0.1012, 0.2867, 0.1615], ["Ba", "8f", 0.1637, 0.0338, 0.4314], ["Au", "4c", 0.25, 0.25, 0], ["O", "4e", 0, 0.1515, 0.25]], "relaxed_in": "r²SCAN", "starting_structure": "a calculated one from the Alexandria database"}, "ground_state": {"method": "r²SCAN", "program": "dft", "energy_above_hull_meV_per_atom": 36, "band_gap_eV": 0.0, "band_gap_with_spin_orbit_eV": 0.0, "magnetic_order": "ferromagnetic", "kind_of_order_is_decided_in_this_method": false}, "notes_on_the_results": {"notes": ["HSE06 loses the moments that r²SCAN has, so its result is for a state without any.", "The remaining notes are on the crystal's structure and ground state.", "The magnetic order is undecided, since no order with opposed spins was tried. DFT often gives a metal weak moments that the real one lacks, so this one's may not be real."]}, "run_times": {"this_property": ["HSE06 single point with band energies (14 atoms, 18 k-points, bands at 9 k-points, spin-polarised): 66 s on 32 vCPUs (AMD EPYC)."]}}